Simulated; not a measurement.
{"formula": "Hf5Ge4", "space_group": "P6_3/mcm", "property": "relaxed structure and formation energy", "method": {"name": "r²SCAN", "program": "dft", "known_error": "On alloys and other crystals with few anions or none in our tests, it missed measured formation enthalpies by 0.05 eV per atom and volumes by 1.5% on average. Its competing phases and elements may have used any of our builds. Put on one zero, their energies agreed within 0.13 meV per atom in nine of ten, but about one magnetic run in fifty ended in another state."}, "notes": ["A learned potential took the relaxation's first steps, and DFT finished it. No distortion of lower symmetry was looked for, except any that an order of spins or orbitals brings, so the crystal may be unstable against one.", "The values with spin–orbit coupling rest on a further run, with no atom moved. All the others leave it out.", "The hull is built from a list of measured and predicted phases of these elements, in the same method. Most of those were relaxed by a learned potential and then loosely by DFT, which in a few left the potential's cell as it was.", "In our tests the cohesive energies of 22 transition metals missed by 0.4 eV per atom on average, and a compound carries its elements' errors in proportion.", "The states at the Fermi level are averaged over about 0.1 eV.", "A label such as Hf1 counts that element's sites, in the structure's order.", "The formation energy is relative to hcp Hf and diamond Ge."], "values": {"formation_energy_eV_per_atom": -0.735, "energy_above_hull_meV_per_atom": 28, "cohesive_energy_eV_per_atom": 5.99, "band_gap_eV": 0.0, "states_at_fermi_level_per_eV_per_atom": 0.36, "unenhanced_sommerfeld_coefficient_mJ_per_K2_per_mol_of_atoms": 0.84, "density_g_per_cm3": 11.9, "volume_Å3_per_atom": 18.35, "magnetic_order": "none", "formation_energy_with_spin_orbit_eV_per_atom": -0.735, "band_gap_with_spin_orbit_eV": 0.0, "states_at_fermi_level_with_spin_orbit_per_eV_per_atom": 0.36, "dimensions_of_bonding": 3, "is_polar": false, "nearest_neighbours_Å": {"Hf–Ge": 2.65, "Hf–Hf": 2.81}, "neighbours": {"Hf1": "8 Hf (2 at 2.81 and 6 at 3.33 Å) and 6 Ge at 2.90 Å", "Hf2": "7 Ge at 2.65 to 2.98 Å and 8 Hf (4 at 3.33 and 4 at 3.60 Å)", "Ge1": "6 Hf at 2.65 Å and 2 Ge at 2.81 Å", "Ge2": "9 Hf at 2.76 to 2.98 Å"}, "lowest_mixture_of_other_formulas": [{"formula": "Hf3Ge2", "space_group": "P4/mbm", "share_of_atoms": 0.556, "formation_energy_eV_per_atom": -0.759, "structure_is_from": "the Materials Project"}, {"formula": "HfGe", "space_group": "Pnma", "share_of_atoms": 0.444, "formation_energy_eV_per_atom": -0.69, "structure_is_by_analogy": true}], "energy_above_that_mixture_meV_per_atom": -7}, "structure": {"cell": {"a": 8.232, "c": 5.627}, "sites": [["Hf", "4d", "1/3", "2/3", 0], ["Hf", "6g", 0.2732, 0, 0.25], ["Ge", "2b", 0, 0, 0], ["Ge", "6g", 0.6081, 0, 0.25]], "relaxed_in": "r²SCAN", "before_relaxation": {"source": "a calculated one from the Open Quantum Materials Database", "space_group": "P6_3/mcm", "cell": {"a": 8.255, "c": 5.652}, "sites": [["Hf", "4d", "1/3", "2/3", 0], ["Hf", "6g", 0.2743, 0, 0.25], ["Ge", "2b", 0, 0, 0], ["Ge", "6g", 0.6094, 0, 0.25]]}}, "notes_on_the_results": {"notes": ["The crystal lies 28 meV per atom above another structure of this formula, one from the Materials Project in space group Pnma. That structure has a formation energy of −0.763 eV per atom and 18.6 Å³ per atom, and is listed with 36 atoms in its primitive cell. On its own mesh of k-points, that structure's gap is zero in r²SCAN. The Materials Project or the COD lists a sample in that space group.", "The relaxed crystal is itself among the listed phases, one built by analogy with a form of Hf₅Sn₄.", "No lower state came from starting with parallel or opposed spins. The first, coarse run had moments, which died in the relaxation."]}, "run_times": {"relaxation_and_ground_state": ["The learned potential PET-MAD, first guess at the structure, which DFT may not use (18 atoms): 10 s on 4 vCPUs (AMD EPYC).", "r²SCAN single point, 5 runs (18 atoms): from 30 s (175 k-points, light settings) to 55 s (324 k-points) on 4 vCPUs (Intel Xeon), summing to 3.3 min.", "r²SCAN single point, 8 runs (spin-polarised, light settings): from 16 s (18 atoms, 175 k-points) to 2.1 min (36 atoms, 126 k-points) on 16 vCPUs, summing to 5.3 min.", "r²SCAN relaxation, 3 runs (18 atoms): from 38 s to 52 s (both of those: 175 k-points, spin-polarised, 5 steps) on 16 vCPUs (Intel Xeon), summing to 2.1 min.", "r²SCAN single point with band energies (18 atoms, 175 k-points, bands at 78 k-points): 27 s on 16 vCPUs (Intel Xeon).", "r²SCAN single point with density of states (18 atoms, 80 k-points, 640-point k-mesh for the density of states): 19 s on 16 vCPUs (Intel Xeon).", "r²SCAN+SOC single point with density of states (18 atoms, 80 k-points, 640-point k-mesh for the density of states): 52 s on 16 vCPUs (Intel Xeon).", "Together these used 2.6 vCPU-hours."]}}